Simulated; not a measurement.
{"fragment": "SiHCl3", "formula": "SiHCl3", "face": "tetragonal WSi₂(112)", "about": "Part of a network of reactions for the thermal atomic layer deposition of WSi2 on itself. The slab was cut from the crystal at rev-vdW-DF2's lattice (a = 3.226, c = 7.858 Å), and is 8.4 Å thick, with its lowest 57% of atoms held and Si outermost. In rev-vdW-DF2 it had the lowest surface energy of 19 endings of 9 low-index faces that aren't polar, each in its smallest cell, at chemical potentials midway between those of the film's equilibria with its two neighbouring solids. In rev-vdW-DF2's tests of this slab with Cl, CO and an adatom, a finer k-mesh than the energies' moved an energy of adsorption by up to 0.005 eV (0.3%), a wider cell (where the site was the same) by 0.04 eV (2.4%), and more held layers by 0.09 eV (5.5%), where the percentages are of those energies' mean size. Its outer atoms shift off their symmetric places, in patterns that lie within 0.02 eV a cell of one another. The film is taken to be this form of the crystal, though it may grow in another, or be amorphous.", "method": "Plane-wave PAW DFT. rev-vdW-DF2 made the structures and vibrations, from starts that learned potentials proposed, and r²SCAN+rVV10, optB88-vdW and RPBE are single points on those structures. optB88-vdW is close kin to rev-vdW-DF2, so their agreement shows little, and RPBE has no dispersion, so it binds large fragments too weakly. A star marks what is adsorbed. Each fragment is alone in its cell on a clean face, where a film that grows is crowded and rough. Energies are electronic, with no zero-point energy unless they say so. The slab is W24Si60, with its lowest 48 atoms held, in a cell of 1.24 nm² by 27.5 Å, with a dipole correction. Its k-mesh is 2×2 shifted for structures and 3×3 for energies, which are extrapolated from a Gaussian smearing of 0.2 eV. Each energy had a search for lower electronic states. rev-vdW-DF2's also tested for a magnet, and the other methods have spin only where it found one. Free molecules and solids were relaxed in rev-vdW-DF2 too, in cells and meshes of their own, and each method has one cutoff for them and the slab. Atoms count as bonded within 1.22 times the sum of their covalent radii plus 0.1 Å, and hollows of different stacking aren't told apart. Wavenumbers are with the slab held still, so by the reduced mass the stretch of a bond to one of its atoms is too low, by up to about half where that atom is much the lighter.", "search": "The learned potential PET-MAD relaxed 112 starts, which were made by bringing the free molecule down onto the face, so a form that lies behind a barrier isn't among them. It then tried 64 changes to the lowest. Another learned potential relaxed 144 more starts. DFT relaxed 5 of the proposed structures.", "known_errors": ["Against 9 binding energies of H, O and small molecules on Ru, Rh and Ir, derived from measurements, the mean absolute error was 0.33 eV (29% of the mean size) in rev-vdW-DF2, 0.49 (43%) in r²SCAN+rVV10, 0.33 (29%) in optB88-vdW and 0.29 (25%) in RPBE. In rev-vdW-DF2, all of them were too strong. RPBE's error is mostly that of NH₃ and two alkanes, which it binds too weakly or not at all. In rev-vdW-DF2, 7 differences between them of over 0.2 eV (0.61 on average) were 25% off, and 100% had the right sign. So rev-vdW-DF2 missed our pass mark (0.2 eV and 25%, with differences under 50% off and 85% right in sign). Trends between faces are barely tested. No measured case had a halogen, a precursor or a large ligand, or was on Mo or a compound.", "A random 75 early fragments were searched again, about three times as hard and from another seed. In rev-vdW-DF2 that found a state over 0.1 eV lower (3% of a mean formation energy) in 6 of them, by at most 0.8 eV. The larger ones among them had had about 50 to 65 starts on PET-MAD, where later ones have 112."], "adsorption_energy_eV": {"reaction": "SiHCl3(g) → SiHCl3*", "rev-vdW-DF2": -0.4, "r²SCAN+rVV10": -0.41, "optB88-vdW": -0.5, "RPBE": 0.22, "range": "0.72 eV, 188% of their mean size (0.10 eV without RPBE)", "signs": "differ, but only by RPBE's"}, "formation_energy_eV": {"reaction": "3 HCl(g) + SiH4(g) → SiHCl3* + 3 H2(g)", "rev-vdW-DF2": -2.82, "r²SCAN+rVV10": -2.95, "optB88-vdW": -3.0, "RPBE": -1.92, "range": "1.08 eV, 40% of their mean size (0.18 eV without RPBE)", "signs": "agree"}, "desorption": {"about": "Whole, by detailed balance with an ideal gas, assuming that every collision sticks with no barrier, on 15 sites a nm². It may react sooner. The adsorbate's atoms vibrate harmonically on a rigid slab, with imaginary modes and those under 50 cm⁻¹ raised to that, which understates the entropy of what is loosely bound.", "°C": [200, 300, 400], "rev-vdW-DF2_zero_point_change_on_adsorbing_eV": 0.02, "free_energy_of_adsorption_at_10_Pa_eV": {"rev-vdW-DF2": [0.79, 1.02, 1.25], "r²SCAN+rVV10": [0.78, 1.01, 1.24], "optB88-vdW": [0.69, 0.92, 1.15]}, "log10_rate_constant_per_s": {"rev-vdW-DF2": [12.3, 12.8, 13.2], "r²SCAN+rVV10": [12.1, 12.7, 13.1], "optB88-vdW": [11.2, 11.9, 12.4], "range": [1.1, 0.9, 0.8]}, "unbound_at_this_structure_or_too_weakly_bound_for_a_rate_in": ["RPBE"]}, "in_rev-vdW-DF2": {"bonded": "no bond to the slab", "bonds_to_the_slab_Å": "none, and the nearest contact is 3.65 Å", "own_bonds_Å": {"Cl1–Si2": 2.04, "Si2–H3": 1.48, "Si2–Cl4": 2.05, "Si2–Cl5": 2.05}, "bader_charge_e": -0.04, "bader_charges_e": {"Cl1": -0.75, "Si2": 2.8, "H3": -0.61, "Cl4": -0.74, "Cl5": -0.74}, "work_function_eV": {"clean": 4.63, "with_it": 4.32}, "largest_move_of_a_slab_atom_Å": 0.03, "wavenumbers_cm-1": "8 17 20 40 42 45 163 164 237 467 561 562 765 767 2235", "structure_Å": "Cl1 0.00 0.00 2.88; Si2 1.81 0.37 3.77; H3 1.62 0.49 5.23; Cl4 3.09 -1.18 3.37; Cl5 2.59 2.11 3.03"}, "run_times": ["a search for a fragment's poses with the learned potential PET-MAD (89 atoms): 519 s on 16 vCPUs (AMD EPYC).", "relaxations with a learned potential, and not DFT (89 atoms): 15 s on one shared H100.", "rev-vdW-DF2 relaxation of a slab, 6 runs (84 to 89 atoms): 26 to 316 s each on 16 vCPUs (AMD EPYC).", "rev-vdW-DF2 single point on a slab, with a search for lower electronic states, 3 runs (84 to 89 atoms): 15 to 298 s each on 16 vCPUs (AMD EPYC).", "r²SCAN+rVV10 single point on a slab, with a search for lower electronic states, 2 runs (84 to 89 atoms): 90 to 121 s each on 16 vCPUs (AMD EPYC).", "optB88-vdW single point on a slab, with a search for lower electronic states, 2 runs (84 to 89 atoms): 30 to 41 s each on 16 vCPUs (AMD EPYC).", "RPBE single point on a slab, with a search for lower electronic states, 2 runs (84 to 89 atoms): 39 to 49 s each on 16 vCPUs (AMD EPYC, Intel Xeon).", "rev-vdW-DF2 force constants of an adsorbate by finite differences in the DFT code (89 atoms): 480 s on 16 vCPUs (AMD EPYC)."]}